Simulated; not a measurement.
{"formula": "C6H12MnN8O2", "space_group": "C2/c", "property": "magnetocrystalline anisotropy and orbital moments", "method": {"name": "r²SCAN with spin–orbit coupling, in the projected form, by second variation, without the spins' canting", "program": "dft", "known_error": "On insulators with first-row d³ or high-spin d⁵ ions in our tests, it missed the measured anisotropy by up to 0.35 meV per magnetic atom. On eight of those in the DFT code, second variation missed by up to 0.13 meV, which was half of that crystal's measured value, and gave the wrong sign for one with a tiny anisotropy. r²SCAN has no unique form for spins that can tilt. On 60 random magnets with small cells, in the DFT code but with older PAW data and coarser k-meshes, the spin–orbit part in its multicollinear form, which we trust less, differed from the projected form's by a median of 21%, and had the other sign for 6."}, "notes": ["These values belong to the calculated collinear order, which may well not be the real one, and another order would have others.", "In the calculated order, spins are opposed in all of the Mn–Mn pairs at 5.23 Å and in none at 7.16 Å. The real crystal's pattern can be another.", "The anisotropy is for 0 K, and includes the dipolar energy.", "The remaining notes are on the crystal's structure and ground state.", "r²SCAN makes azides too stable beside N₂. So an azide can seem stable though the real one would release energy by giving off N₂.", "Without a U, the gap in r²SCAN+rVV10 of a compound with moments on an open d shell can be several times too narrow.", "r²SCAN+rVV10 can choose the wrong magnetic order, or give one to a crystal that really has none."], "caution": "Some of these results are doubtful; see the notes after them.", "structure": {"cell": {"a": 20.08, "b": 7.635, "c": 7.156, "beta": 92.66}, "sites": [["Mn", "4c", 0.25, 0.25, 0], ["C", "8f", 0.0315, 0.1973, 0.7932], ["C", "8f", 0.0325, 0.1036, 0.2922], ["C", "8f", 0.0693, 0.2695, 0.3323], ["O", "8f", 0.1757, 0.064, 0.0626], ["N", "8f", 0.0629, 0.0472, 0.835], ["N", "8f", 0.1824, 0.4668, 0.0641], ["N", "8f", 0.1964, 0.4001, 0.6365], ["N", "8f", 0.2093, 0.265, 0.7097], ["H", "8f", 0.0387, 0.364, 0.4045], ["H", "8f", 0.0582, 0.3175, 0.8293], ["H", "8f", 0.0846, 0.3307, 0.2026], ["H", "8f", 0.1147, 0.2439, 0.4165], ["H", "8f", 0.1368, 0.0513, 0.9727], ["H", "8f", 0.1875, 0.0532, 0.6102]], "relaxed_in": "r²SCAN+rVV10", "starting_structure": "a measured one from the Crystallography Open Database"}, "values": {"anisotropy_constant_MJ_per_m3": 0.0038, "anisotropy_energy_meV_per_magnetic_atom": 0.0065, "easy_axis": "[1 0 0.30]", "hard_axis": "[−0.02 0 1]", "direction_is_clear_of_the_known_error": false}, "ground_state": {"method": "r²SCAN+rVV10", "program": "dft", "energy_above_hull_meV_per_atom": 247, "magnetic_order": "antiferromagnetic"}, "notes_on_the_results": {"notes": ["Spin–orbit coupling is added to the collinear state by second variation. In r²SCAN the spin moments within atomic spheres are Mn ±4.10 μB. Without spin–orbit coupling, and on a rough k-mesh, the gap is about 1.3 eV.", "The easiest direction comes out as [1 0 0.30]. Spins along b cost 0.0065 meV per magnetic atom more, and along [−0.02 0 1], the hardest, 0.0486. The barrier between the first two is K = 0.0038 MJ/m³. K is less than semilocal functionals usually miss by in an insulator, so which direction is easier isn't settled.", "In meV per magnetic atom, the energy along b less that along [1 0 0.30] is made of −0.0108 from spin–orbit coupling in second variation and +0.0173 from the dipolar fields between the atoms (without a sample's shape). Half the change in each element's spin–orbit energy is Mn −0.0028, C +0.0000, O +0.0005, N −0.0087, H +0.0000. That splits what two elements cause together equally between them, and would add up to the first part if second order were exact.", "Orbital moments projected on orthogonalised (Löwdin) atomic orbitals are all under 0.002 μB.", "The dipolar part is summed over the spin density of the run without spin–orbit coupling. It leaves out each atom's field on itself, taking an atom to be all the points that lie nearest to it. With touching spheres as the atoms, it would be +0.0182 meV per magnetic atom, in place of +0.0173.", "In its projected form, r²SCAN sees the spin density only along the direction that is being tested, so a tilt of the spins away from that direction has no exchange field. Symmetry lets the spins cant when they lie along some of these directions. The projected form leaves out the energy of that canting, which can exceed the whole anisotropy, and reverse its sign. Second variation in the multicollinear form, which includes canting but can also give an ion a false anisotropy, above all one of spin ½, would make the whole energy along b less that along [1 0 0.30] +0.0064 meV per magnetic atom, in place of +0.0065.", "The finest k-mesh has 192 points, with a smearing of 0.05 eV. The directions are compared by their free energies at that smearing. The PAW data and the cutoff, of 594 eV, are the defaults of the DFT code.", "The remaining notes are on the crystal's structure and ground state.", "Its volume ends 7% smaller than in the measured structure from which it began. The calculation leaves out thermal and zero-point expansion."]}, "run_times": {"this_property": ["r²SCAN single point (58 atoms, 24 k-points, spin-polarised): 17 s on 8 vCPUs (Intel Xeon).", "NumPy and SciPy, dipolar sum over the spin density: 36 s on 8 vCPUs (Intel Xeon).", "r²SCAN single point with force-theorem magnetic anisotropy, continued from the converged state, 3 runs (58 atoms, 24 k-points, spin-polarised): from 57 s to 4.2 min (192-point k-mesh for the non-self-consistent bands) on 8 vCPUs (Intel Xeon), summing to 7.9 min.", "Together these used 70 vCPU-minutes."]}}